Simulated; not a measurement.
{"formula": "FeMoN2", "space_group": "P6_3/mmc", "property": "a calculation that gave no result", "of": {"calculation": "magnetocrystalline anisotropy", "settings": {"functional": "r2SCAN", "self-consistent": false}}, "method": {"name": "magnetocrystalline anisotropy, for the crystal as relaxed in r²SCAN", "program": "dft"}, "notes": ["The remaining notes are on the crystal's structure and ground state.", "r²SCAN can give a metal moments that are too large, or that the real one lacks, and can choose the wrong order."], "caution": "The crystal's structure or ground state is in some doubt; see the notes after the results.", "structure": {"cell": {"a": 2.865, "c": 10.928}, "sites": [["Fe", "2a", 0, 0, 0], ["Mo", "2b", 0, 0, 0.25], ["N", "4f", "1/3", "2/3", 0.1303]], "relaxed_in": "r²SCAN", "starting_structure": "a calculated one from the Open Quantum Materials Database"}, "ground_state": {"method": "r²SCAN", "program": "dft", "energy_above_hull_meV_per_atom": 0, "magnetic_order": "antiferromagnetic"}, "notes_on_the_results": {"notes": ["The anisotropy is not settled, since the finest k-mesh gives K = 0.89 MJ/m³, but only to within about 0.50. Spin–orbit coupling is added to the collinear state by second variation. In r²SCAN the spin moments within atomic spheres are Fe ±3.35, N ±0.14 μB. The finest k-mesh has 18,252 points, with 55 empty bands and a smearing of 0.1 eV.", "The remaining notes are on the crystal's structure and ground state.", "The Fe ions lie on a symmetry axis and, by a rough count from the net moment, may have their d level partly filled, and no run started from a Jahn–Teller distortion that alternates from ion to ion. So r²SCAN could have missed a gap that needs such a distortion, or an order of the orbitals or charges."]}, "run_times": {"this_calculation": ["r²SCAN single point with force-theorem magnetic anisotropy (8 atoms, 676 k-points, spin-polarised): 51 s on 4 vCPUs (AMD EPYC).", "r²SCAN single point with force-theorem magnetic anisotropy, 2 runs (8 atoms, 676 k-points, spin-polarised): 57 s (5,408-point k-mesh for the non-self-consistent bands) and 2.5 min (18,252-point k-mesh for the non-self-consistent bands) on 16 vCPUs (AMD EPYC).", "pymatgen, Ewald sums of magnetic dipoles: 1 s on 4 vCPUs (AMD EPYC).", "Together these used 58 vCPU-minutes."]}}